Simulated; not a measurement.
{"series": "A free film of non-polar orthorhombic (Pbcn) ZrO2 with (011) faces, 8 layers of cations thick, at its crystal's own lattice, with n × (H2O taken up) on each face of the cell", "what_changes": "the number n", "about": "These values are gathered from the members' own records, and the series may have further members that aren't given here. A pair of members is compared in the methods that have both. The methods disagree on it if two put it in opposite orders, each by more than any stated margin, and it's otherwise too close to tell if one is within that margin. Signs are counted likewise. A percentage is null where the mean size is within the margin. Agreement between methods doesn't show that they're right.", "quantities": [{"quantity": "the mean surface energy of its two faces, against free H2O at 0 K, in J/m²", "methods_and_checks": ["Single points, in VASP unless another code is named, on r²SCAN+rVV10 structures that the learned potential PET-MAD searched, at 0 K with static nuclei. One-shot HSE06 is HSE06's energy and levels on r²SCAN+rVV10's orbitals, without self-consistency. r²SCAN+rVV10's adsorption energies of water, with no vibrations, against 10 heats measured on oxides' powders: 39% off on average (our mark is 25%), and 10 are too large in size; the changes between them are 59% off (mark 50%), and 26 of 33 go the right way. This missed our marks. r²SCAN+rVV10's adsorption energies of water and ammonia, with no vibrations, against 6 from thermal desorption off single faces of TiO2 and MgO: 24% off on average (our mark is 25%), and 5 are too large in size; the changes between them are 40% off (mark 50%), and 6 of 6 go the right way. This met our marks. r²SCAN+rVV10's surface energies with water, against 7 measured on powders: 62% off on average (our mark is 25%), and 0 are too large in size; the changes between them are 92% off (mark 50%), and 13 of 17 go the right way. This missed our marks. A search with twice the effort, from another seed, found a lower form, by over 0.02 J/m², in 3 of 34 films with an ending or moved ions that keep their phase. The largest gain was 0.09 J/m², or 8% of their mean surface energy. The records give the forms so found, but a film with no such start may have missed as much."], "members": [{"member": "n = 2", "note": "A film that we count as having left this phase is 0.41 J/m² lower in r²SCAN+rVV10. ZrO2's free Pbcn crystal isn't quite a minimum in r²SCAN+rVV10. Any faces with which it leaves its phase are passed over, so its faces needn't be those that it has at other thicknesses. The bare film that its change counts from lies on another cut of the crystal, so that change includes rearranging the film from one cut to the other. The bare film that its change counts from is only metastable, 0.10 J/m² over one that has left the phase, in r²SCAN+rVV10.", "r²SCAN+rVV10": 0.41, "r²SCAN": 0.315, "PBEsol": 0.274, "LDA": 0.198, "one-shot HSE06": 0.364}, {"member": "n = 3", "note": "A film that we count as having left this phase is 0.06 J/m² lower in r²SCAN+rVV10. ZrO2's free Pbcn crystal isn't quite a minimum in r²SCAN+rVV10. The bare film that its change counts from lies on another cut of the crystal, so that change includes rearranging the film from one cut to the other. The bare film that its change counts from is only metastable, 0.10 J/m² over one that has left the phase, in r²SCAN+rVV10.", "r²SCAN+rVV10": -0.14, "r²SCAN": -0.178, "PBEsol": -0.205, "LDA": -0.452, "one-shot HSE06": -0.052}], "agreement": {"margin": 0.02, "all methods": {"on_each_member's_sign": {"agree": 2, "disagree": 0}, "on_each_pair's_order": {"agree": 1, "disagree": 0}}, "r²SCAN against r²SCAN+rVV10": {"on_each_member's_sign": {"agree": 2, "disagree": 0}, "on_each_pair's_order": {"agree": 1, "disagree": 0}, "mean_difference": -0.0665, "mean_absolute_difference_as_percent_of_the_mean_size": 24.2, "mean_absolute_difference_in_changes_between_members_as_percent_of_their_mean_size": 10.4}, "PBEsol against r²SCAN+rVV10": {"on_each_member's_sign": {"agree": 2, "disagree": 0}, "on_each_pair's_order": {"agree": 1, "disagree": 0}, "mean_difference": -0.1, "mean_absolute_difference_as_percent_of_the_mean_size": 36.5, "mean_absolute_difference_in_changes_between_members_as_percent_of_their_mean_size": 12.9}, "LDA against r²SCAN+rVV10": {"on_each_member's_sign": {"agree": 2, "disagree": 0}, "on_each_pair's_order": {"agree": 1, "disagree": 0}, "mean_difference": -0.262, "mean_absolute_difference_as_percent_of_the_mean_size": 95.3, "mean_absolute_difference_in_changes_between_members_as_percent_of_their_mean_size": 18.2}, "one-shot HSE06 against r²SCAN+rVV10": {"on_each_member's_sign": {"agree": 2, "disagree": 0}, "on_each_pair's_order": {"agree": 1, "disagree": 0}, "mean_difference": 0.021, "mean_absolute_difference_as_percent_of_the_mean_size": 24.4, "mean_absolute_difference_in_changes_between_members_as_percent_of_their_mean_size": 24.4}}}, {"quantity": "the film's energy over the compound's usual crystal, against free H2O at 0 K, in meV per cation", "methods_and_checks": ["Single points, in VASP unless another code is named, on r²SCAN+rVV10 structures that the learned potential PET-MAD searched, at 0 K with static nuclei. One-shot HSE06 is HSE06's energy and levels on r²SCAN+rVV10's orbitals, without self-consistency. r²SCAN+rVV10's adsorption energies of water, with no vibrations, against 10 heats measured on oxides' powders: 39% off on average (our mark is 25%), and 10 are too large in size; the changes between them are 59% off (mark 50%), and 26 of 33 go the right way. This missed our marks. r²SCAN+rVV10's adsorption energies of water and ammonia, with no vibrations, against 6 from thermal desorption off single faces of TiO2 and MgO: 24% off on average (our mark is 25%), and 5 are too large in size; the changes between them are 40% off (mark 50%), and 6 of 6 go the right way. This met our marks. r²SCAN+rVV10's surface energies with water, against 7 measured on powders: 62% off on average (our mark is 25%), and 0 are too large in size; the changes between them are 92% off (mark 50%), and 13 of 17 go the right way. This missed our marks. A search with twice the effort, from another seed, found a lower form, by over 0.02 J/m², in 3 of 34 films with an ending or moved ions that keep their phase. The largest gain was 0.09 J/m², or 8% of their mean surface energy. The records give the forms so found, but a film with no such start may have missed as much."], "members": [{"member": "n = 2", "note": "A film that we count as having left this phase is 0.41 J/m² lower in r²SCAN+rVV10. ZrO2's free Pbcn crystal isn't quite a minimum in r²SCAN+rVV10. Any faces with which it leaves its phase are passed over, so its faces needn't be those that it has at other thicknesses. The bare film that its change counts from lies on another cut of the crystal, so that change includes rearranging the film from one cut to the other. The bare film that its change counts from is only metastable, 0.10 J/m² over one that has left the phase, in r²SCAN+rVV10.", "r²SCAN+rVV10": 265.5, "r²SCAN": 220.4, "PBEsol": 241.7, "LDA": 257.4, "one-shot HSE06": 217.6}, {"member": "n = 3", "note": "A film that we count as having left this phase is 0.06 J/m² lower in r²SCAN+rVV10. ZrO2's free Pbcn crystal isn't quite a minimum in r²SCAN+rVV10. The bare film that its change counts from lies on another cut of the crystal, so that change includes rearranging the film from one cut to the other. The bare film that its change counts from is only metastable, 0.10 J/m² over one that has left the phase, in r²SCAN+rVV10.", "r²SCAN+rVV10": 100.5, "r²SCAN": 72.7, "PBEsol": 98.1, "LDA": 62.8, "one-shot HSE06": 92.8}], "agreement": {"margin": 3.0, "all methods": {"on_each_member's_sign": {"agree": 2, "disagree": 0}, "on_each_pair's_order": {"agree": 1, "disagree": 0}}, "r²SCAN against r²SCAN+rVV10": {"on_each_member's_sign": {"agree": 2, "disagree": 0}, "on_each_pair's_order": {"agree": 1, "disagree": 0}, "mean_difference": -36.4, "mean_absolute_difference_as_percent_of_the_mean_size": 19.9, "mean_absolute_difference_in_changes_between_members_as_percent_of_their_mean_size": 10.5}, "PBEsol against r²SCAN+rVV10": {"on_each_member's_sign": {"agree": 2, "disagree": 0}, "on_each_pair's_order": {"agree": 1, "disagree": 0}, "mean_difference": -13.1, "mean_absolute_difference_as_percent_of_the_mean_size": 7.2, "mean_absolute_difference_in_changes_between_members_as_percent_of_their_mean_size": 13.0}, "LDA against r²SCAN+rVV10": {"on_each_member's_sign": {"agree": 2, "disagree": 0}, "on_each_pair's_order": {"agree": 1, "disagree": 0}, "mean_difference": -22.9, "mean_absolute_difference_as_percent_of_the_mean_size": 12.5, "mean_absolute_difference_in_changes_between_members_as_percent_of_their_mean_size": 17.9}, "one-shot HSE06 against r²SCAN+rVV10": {"on_each_member's_sign": {"agree": 2, "disagree": 0}, "on_each_pair's_order": {"agree": 1, "disagree": 0}, "mean_difference": -27.8, "mean_absolute_difference_as_percent_of_the_mean_size": 15.2, "mean_absolute_difference_in_changes_between_members_as_percent_of_their_mean_size": 24.4}}}, {"quantity": "the film's gap, in eV", "methods_and_checks": ["Single points, in VASP unless another code is named, on r²SCAN+rVV10 structures that the learned potential PET-MAD searched, at 0 K with static nuclei. One-shot HSE06 is HSE06's energy and levels on r²SCAN+rVV10's orbitals, without self-consistency. The crystals' ionisation energies in HSE06, one-shot or self-consistent, against 9 from photoemission on oxides and GaN: 7% off on average (our mark is 10%), and 3 are too large in size; the changes between them are 71% off (mark 50%), and 24 of 27 go the right way. This missed our marks. A search with twice the effort, from another seed, found a lower form, by over 0.02 J/m², in 3 of 34 films with an ending or moved ions that keep their phase. The largest gain was 0.09 J/m², or 8% of their mean surface energy. The records give the forms so found, but a film with no such start may have missed as much. With hydrogen on the faces, the levels depend on which of several nearly tied arrangements is lowest. In 33 of our first 94 watered films with several forms, those within 0.1 eV of each other differed by over 0.5 eV in the vacuum's step, and by up to 1.9 eV, or 30% of an ionisation energy. One-shot gaps are wider than self-consistent ones by 10% in TiO2, 32% in CeO2, and within 5% of them in our other compounds that had both."], "members": [{"member": "n = 2", "note": "A film that we count as having left this phase is 0.41 J/m² lower in r²SCAN+rVV10. ZrO2's free Pbcn crystal isn't quite a minimum in r²SCAN+rVV10. Any faces with which it leaves its phase are passed over, so its faces needn't be those that it has at other thicknesses. The bare film that its change counts from lies on another cut of the crystal, so that change includes rearranging the film from one cut to the other. The bare film that its change counts from is only metastable, 0.10 J/m² over one that has left the phase, in r²SCAN+rVV10.", "r²SCAN+rVV10": 4.6, "one-shot HSE06": 5.87}, {"member": "n = 3", "note": "A film that we count as having left this phase is 0.06 J/m² lower in r²SCAN+rVV10. ZrO2's free Pbcn crystal isn't quite a minimum in r²SCAN+rVV10. The bare film that its change counts from lies on another cut of the crystal, so that change includes rearranging the film from one cut to the other. The bare film that its change counts from is only metastable, 0.10 J/m² over one that has left the phase, in r²SCAN+rVV10.", "r²SCAN+rVV10": 4.71, "one-shot HSE06": 5.96}], "agreement": {"margin": 0.05, "one-shot HSE06 against r²SCAN+rVV10": {"on_each_member's_sign": {"agree": 2, "disagree": 0}, "on_each_pair's_order": {"agree": 1, "disagree": 0}, "mean_difference": 1.26, "mean_absolute_difference_as_percent_of_the_mean_size": 27.1, "mean_absolute_difference_in_changes_between_members_as_percent_of_their_mean_size": 18.2}}}, {"quantity": "the crystal's ionisation energy through the film's faces, as their mean, in eV", "methods_and_checks": ["Single points, in VASP unless another code is named, on r²SCAN+rVV10 structures that the learned potential PET-MAD searched, at 0 K with static nuclei. One-shot HSE06 is HSE06's energy and levels on r²SCAN+rVV10's orbitals, without self-consistency. The crystals' ionisation energies in HSE06, one-shot or self-consistent, against 9 from photoemission on oxides and GaN: 7% off on average (our mark is 10%), and 3 are too large in size; the changes between them are 71% off (mark 50%), and 24 of 27 go the right way. This missed our marks. A search with twice the effort, from another seed, found a lower form, by over 0.02 J/m², in 3 of 34 films with an ending or moved ions that keep their phase. The largest gain was 0.09 J/m², or 8% of their mean surface energy. The records give the forms so found, but a film with no such start may have missed as much. With hydrogen on the faces, the levels depend on which of several nearly tied arrangements is lowest. In 33 of our first 94 watered films with several forms, those within 0.1 eV of each other differed by over 0.5 eV in the vacuum's step, and by up to 1.9 eV, or 30% of an ionisation energy. One-shot gaps are wider than self-consistent ones by 10% in TiO2, 32% in CeO2, and within 5% of them in our other compounds that had both."], "members": [{"member": "n = 2", "note": "A film that we count as having left this phase is 0.41 J/m² lower in r²SCAN+rVV10. ZrO2's free Pbcn crystal isn't quite a minimum in r²SCAN+rVV10. Any faces with which it leaves its phase are passed over, so its faces needn't be those that it has at other thicknesses. The bare film that its change counts from lies on another cut of the crystal, so that change includes rearranging the film from one cut to the other. The bare film that its change counts from is only metastable, 0.10 J/m² over one that has left the phase, in r²SCAN+rVV10.", "r²SCAN+rVV10": 7.22, "one-shot HSE06": 7.97}, {"member": "n = 3", "note": "A film that we count as having left this phase is 0.06 J/m² lower in r²SCAN+rVV10. ZrO2's free Pbcn crystal isn't quite a minimum in r²SCAN+rVV10. The bare film that its change counts from lies on another cut of the crystal, so that change includes rearranging the film from one cut to the other. The bare film that its change counts from is only metastable, 0.10 J/m² over one that has left the phase, in r²SCAN+rVV10.", "r²SCAN+rVV10": 6.62, "one-shot HSE06": 7.37}], "agreement": {"margin": 0.05, "one-shot HSE06 against r²SCAN+rVV10": {"on_each_member's_sign": {"agree": 2, "disagree": 0}, "on_each_pair's_order": {"agree": 1, "disagree": 0}, "mean_difference": 0.75, "mean_absolute_difference_as_percent_of_the_mean_size": 10.8, "mean_absolute_difference_in_changes_between_members_as_percent_of_their_mean_size": 0.0}}}, {"quantity": "the energy of the change from the bare film, against free H2O at 0 K, in eV for each (H2O taken up)", "methods_and_checks": ["Single points, in VASP unless another code is named, on r²SCAN+rVV10 structures that the learned potential PET-MAD searched, at 0 K with static nuclei. One-shot HSE06 is HSE06's energy and levels on r²SCAN+rVV10's orbitals, without self-consistency. r²SCAN+rVV10's adsorption energies of water, with no vibrations, against 10 heats measured on oxides' powders: 39% off on average (our mark is 25%), and 10 are too large in size; the changes between them are 59% off (mark 50%), and 26 of 33 go the right way. This missed our marks. r²SCAN+rVV10's adsorption energies of water and ammonia, with no vibrations, against 6 from thermal desorption off single faces of TiO2 and MgO: 24% off on average (our mark is 25%), and 5 are too large in size; the changes between them are 40% off (mark 50%), and 6 of 6 go the right way. This met our marks. r²SCAN+rVV10's surface energies with water, against 7 measured on powders: 62% off on average (our mark is 25%), and 0 are too large in size; the changes between them are 92% off (mark 50%), and 13 of 17 go the right way. This missed our marks. A search with twice the effort, from another seed, found a lower form, by over 0.02 J/m², in 3 of 34 films with an ending or moved ions that keep their phase. The largest gain was 0.09 J/m², or 8% of their mean surface energy. The records give the forms so found, but a film with no such start may have missed as much."], "members": [{"member": "n = 2", "note": "A film that we count as having left this phase is 0.41 J/m² lower in r²SCAN+rVV10. ZrO2's free Pbcn crystal isn't quite a minimum in r²SCAN+rVV10. Any faces with which it leaves its phase are passed over, so its faces needn't be those that it has at other thicknesses. The bare film that its change counts from lies on another cut of the crystal, so that change includes rearranging the film from one cut to the other. The bare film that its change counts from is only metastable, 0.10 J/m² over one that has left the phase, in r²SCAN+rVV10.", "r²SCAN+rVV10": -1.762, "r²SCAN": -1.668, "PBEsol": -1.489, "LDA": -1.727, "one-shot HSE06": -1.518}, {"member": "n = 3", "note": "A film that we count as having left this phase is 0.06 J/m² lower in r²SCAN+rVV10. ZrO2's free Pbcn crystal isn't quite a minimum in r²SCAN+rVV10. The bare film that its change counts from lies on another cut of the crystal, so that change includes rearranging the film from one cut to the other. The bare film that its change counts from is only metastable, 0.10 J/m² over one that has left the phase, in r²SCAN+rVV10.", "r²SCAN+rVV10": -1.615, "r²SCAN": -1.506, "PBEsol": -1.376, "LDA": -1.67, "one-shot HSE06": -1.345}], "agreement": {"margin": 0.03, "all methods": {"on_each_member's_sign": {"agree": 2, "disagree": 0}, "on_each_pair's_order": {"agree": 1, "disagree": 0}}, "r²SCAN against r²SCAN+rVV10": {"on_each_member's_sign": {"agree": 2, "disagree": 0}, "on_each_pair's_order": {"agree": 1, "disagree": 0}, "mean_difference": 0.102, "mean_absolute_difference_as_percent_of_the_mean_size": 6.0, "mean_absolute_difference_in_changes_between_members_as_percent_of_their_mean_size": 10.2}, "PBEsol against r²SCAN+rVV10": {"on_each_member's_sign": {"agree": 2, "disagree": 0}, "on_each_pair's_order": {"agree": 1, "disagree": 0}, "mean_difference": 0.256, "mean_absolute_difference_as_percent_of_the_mean_size": 15.2, "mean_absolute_difference_in_changes_between_members_as_percent_of_their_mean_size": 23.1}, "LDA against r²SCAN+rVV10": {"on_each_member's_sign": {"agree": 2, "disagree": 0}, "on_each_pair's_order": {"agree": 1, "disagree": 0}, "mean_difference": -0.01, "mean_absolute_difference_as_percent_of_the_mean_size": 2.7, "mean_absolute_difference_in_changes_between_members_as_percent_of_their_mean_size": 61.2}, "one-shot HSE06 against r²SCAN+rVV10": {"on_each_member's_sign": {"agree": 2, "disagree": 0}, "on_each_pair's_order": {"agree": 1, "disagree": 0}, "mean_difference": 0.257, "mean_absolute_difference_as_percent_of_the_mean_size": 15.2, "mean_absolute_difference_in_changes_between_members_as_percent_of_their_mean_size": 17.7}}}, {"quantity": "the mean surface stress, in N/m", "methods_and_checks": ["Single points, in VASP unless another code is named, on r²SCAN+rVV10 structures that the learned potential PET-MAD searched, at 0 K with static nuclei. One-shot HSE06 is HSE06's energy and levels on r²SCAN+rVV10's orbitals, without self-consistency. It hasn't been checked against measurements. A search with twice the effort, from another seed, found a lower form, by over 0.02 J/m², in 3 of 34 films with an ending or moved ions that keep their phase. The largest gain was 0.09 J/m², or 8% of their mean surface energy. The records give the forms so found, but a film with no such start may have missed as much."], "members": [{"member": "n = 2", "note": "A film that we count as having left this phase is 0.41 J/m² lower in r²SCAN+rVV10. ZrO2's free Pbcn crystal isn't quite a minimum in r²SCAN+rVV10. Any faces with which it leaves its phase are passed over, so its faces needn't be those that it has at other thicknesses. The bare film that its change counts from lies on another cut of the crystal, so that change includes rearranging the film from one cut to the other. The bare film that its change counts from is only metastable, 0.10 J/m² over one that has left the phase, in r²SCAN+rVV10.", "r²SCAN+rVV10": 2.64}, {"member": "n = 3", "note": "A film that we count as having left this phase is 0.06 J/m² lower in r²SCAN+rVV10. ZrO2's free Pbcn crystal isn't quite a minimum in r²SCAN+rVV10. The bare film that its change counts from lies on another cut of the crystal, so that change includes rearranging the film from one cut to the other. The bare film that its change counts from is only metastable, 0.10 J/m² over one that has left the phase, in r²SCAN+rVV10.", "r²SCAN+rVV10": 2.62}]}]}